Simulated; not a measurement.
{"material": "amorphous Hf₇₈Nb₁₅Al₇ oxide", "family": "amorphous high-κ oxides", "design": {"base": "Hf", "second": "Nb", "second_percent": 15, "third": "Al", "third_percent": 7, "fourth": null, "fourth_percent": 0, "nitrogen": 0}, "nominal_atomic_percent": {"Al": 2.3, "Hf": 25.66, "Nb": 4.93, "O": 67.11}, "method": "One cell of this glass, which learned potentials quenched from the melt and DFT then relaxed. One cell's values scatter about the glass's. Springs kept the hot anions from pairing. So fast a quench leaves more disorder than a real glass has, and the composition may really crystallise or unmix. VASP then calculated the cells in r²SCAN+rVV10 at one k-point, without spin. A cell counts as relaxed if no force is over 0.15 eV/Å. A learned potential proposes how the ions follow a strain or a field, and directions in which it slides are pinned. That can leave one cell's modulus a fifth too high. The moduli are Voigt's averages, an upper bound. Neighbours are counted within 1.32 times the cation's usual distance to its three nearest anions, and their means are over the cations. The mean bond length averages each kind of bond's median. The formation energy is from the elements' crystals and molecules, whose runs had their own cutoff and k-meshes, with no correction. The electrons' responses are plain r²SCAN's. The spectrum is of independent electrons on a finer mesh, with the empty bands raised by HSE06's shift. Tauc's line is fitted where α is 30,000 to 200,000 per cm, and no gap is given where it ends well below the cells' lowest transitions. The index is at 633 nm, from ε∞ in a finite field, with that spectrum's dispersion.", "check_against_measurements": {"summary": "Against measurements on dense films and bulk glasses of oxides and oxynitrides, this method's mean error, and its root-mean-square error in a change, were: density 1% low and 5% (45 cases); Young's modulus 18% low and 21% (29 cases); index 1% high and 3% (34 cases); dielectric constant κ 3% low and 37% (76 cases); Tauc gap 13% low and 23% (31 cases, and 1 with no value). Over amorphous materials of all sorts, they were 1% high and 2% for 50 bond lengths, and 1% high and 13% for 53 coordination numbers. No formation energy or thermal conductivity was compared.", "properties": {"density": {"bar": "met", "least_change_taken_as_resolved": "12%"}, "Young's modulus": {"bar": "missed, with an error in a change of 21% (23% among films), against a bar of 11% and 64% for predicting no change", "least_change_taken_as_resolved": "26%"}, "refractive index": {"bar": "missed, with an error in a change of 4.1% among films, against a bar of 3.5% and 19% for predicting no change", "least_change_taken_as_resolved": "7%"}, "dielectric constant κ": {"bar": "missed, with an error in a change of 37% (45% among films), against a bar of 15% and 90% for predicting no change", "least_change_taken_as_resolved": "57%"}, "Tauc gap": {"bar": "missed, with an error in a change of 23%, against a bar of 9% and 39% for predicting no change", "least_change_taken_as_resolved": "26%"}, "mean bond length": {"bar": "missed, with an error in a change of 2.7% among films, against a bar of 2% and 22% for predicting no change", "least_change_taken_as_resolved": "4%"}, "mean coordination number": {"bar": "missed, with an error in a change of 13% (15% among films), against a bar of 10% and 69% for predicting no change", "least_change_taken_as_resolved": "17%"}}}, "atoms_in_the_cell": {"Al": 1, "Hf": 26, "Nb": 5, "O": 66}, "density_g_per_cm3": 8.693, "youngs_modulus_gpa": 145.95, "mean_coordination": 6.438, "mean_bond_length_angstrom": 2.084, "formation_energy_ev_per_atom": -3.55, "bulk_modulus_gpa": 129.148, "shear_modulus_gpa": 55.636, "failures": [], "structure_from_the_learned_potential": {"cubic_cell_side_angstrom": 10.631, "positions_angstrom": {"Al": [[7.193, 10.468, 6.229]], "Hf": [[9.035, 1.181, 3.576], [7.242, 4.356, 4.539], [6.834, 0.085, 9.48], [2.359, 3.062, 10.617], [7.902, 3.224, 1.071], [9.23, 9.132, 1.517], [8.64, 7.464, 4.889], [4.142, 5.12, 2.735], [9.903, 2.266, 6.343], [5.701, 5.268, 10.295], [4.902, 1.757, 1.135], [10.141, 5.327, 10.575], [8.523, 7.837, 9.017], [1.787, 9.338, 4.957], [4.849, 8.297, 0.809], [2.735, 5.815, 8.994], [4.224, 8.863, 7.8], [4.879, 2.135, 4.835], [1.664, 0.075, 1.548], [7.716, 6.486, 1.93], [5.245, 2.521, 8.011], [6.242, 10.248, 3.011], [5.197, 7.769, 4.818], [9.94, 9.691, 6.954], [9.937, 1.248, 10.056], [6.066, 5.578, 7.346]], "Nb": [[2.24, 1.401, 7.739], [1.69, 3.081, 3.314], [1.638, 8.802, 9.648], [10.21, 5.7, 6.952], [1.395, 6.985, 2.397]], "O": [[3.171, 6.796, 1.838], [0.654, 8.697, 1.883], [4.789, 1.1, 3.034], [8.876, 0.442, 5.667], [9.566, 3.954, 7.237], [4.894, 8.764, 3.039], [6.272, 0.636, 4.9], [10.618, 8.745, 8.627], [6.957, 6.615, 3.881], [7.573, 5.684, 6.044], [3.121, 1.153, 0.549], [5.411, 1.528, 9.748], [9.17, 7.598, 6.945], [4.412, 6.939, 9.998], [1.381, 7.078, 10.307], [5.499, 3.747, 3.658], [1.98, 10.563, 3.486], [1.193, 2.25, 1.645], [8.426, 2.814, 4.939], [8.26, 9.986, 3.142], [2.944, 9.207, 0.556], [7.53, 1.803, 2.493], [7.908, 9.562, 7.793], [5.433, 9.23, 9.412], [3.926, 1.5, 6.652], [5.925, 3.502, 0.83], [9.165, 7.326, 0.346], [3.415, 3.31, 1.939], [10.358, 8.894, 5.134], [2.664, 7.782, 8.215], [2.047, 4.908, 3.355], [7.002, 8.874, 5.249], [9.155, 7.553, 2.923], [6.353, 4.06, 8.753], [10.042, 0.497, 1.787], [1.333, 5.706, 7.353], [1.147, 1.882, 9.37], [5.864, 3.49, 6.173], [8.134, 4.519, 2.729], [1.229, 2.517, 6.691], [6.868, 6.639, 8.932], [4.164, 5.159, 7.787], [1.161, 10.518, 6.545], [6.436, 0.86, 7.552], [5.615, 6.13, 1.573], [1.257, 4.575, 9.846], [9.981, 5.924, 5.096], [7.95, 1.633, 10.33], [6.953, 8.331, 1.403], [9.608, 6.101, 8.808], [2.795, 10.248, 8.538], [3.332, 2.668, 8.763], [0.123, 2.264, 4.209], [5.347, 7.454, 6.864], [1.768, 7.512, 4.125], [9.72, 1.018, 8.035], [4.386, 6.055, 4.456], [9.771, 3.28, 0.18], [8.556, 9.744, 10.258], [2.933, 2.495, 4.474], [0.185, 5.67, 1.786], [5.822, 10.522, 1.024], [3.725, 9.094, 5.747], [0.618, 10.278, 10.442], [3.764, 4.567, 10.398], [7.875, 5.161, 0.298]]}}, "structure_relaxed_by_dft": {"cubic_cell_side_angstrom": 10.574, "positions_angstrom": {"Al": [[7.144, 10.428, 6.192]], "Hf": [[8.934, 1.238, 3.542], [7.182, 4.371, 4.428], [6.812, 0.112, 9.38], [2.311, 3.049, 0.032], [7.785, 3.227, 0.979], [9.152, 9.11, 1.538], [8.611, 7.445, 4.841], [4.129, 5.054, 2.472], [9.83, 2.258, 6.314], [5.567, 5.249, 10.092], [4.858, 1.731, 1.187], [10.043, 5.291, 10.508], [8.487, 7.835, 8.961], [1.834, 9.253, 4.982], [4.8, 8.321, 0.822], [2.619, 5.786, 8.977], [4.247, 8.513, 7.905], [4.847, 2.143, 4.8], [1.653, 0.08, 1.585], [7.67, 6.475, 1.864], [5.222, 2.563, 8.03], [6.223, 10.148, 3.015], [5.121, 7.653, 4.768], [9.9, 9.654, 6.912], [9.875, 1.233, 10.035], [6.226, 5.429, 7.284]], "Nb": [[2.26, 1.354, 7.738], [1.674, 3.085, 3.312], [1.633, 8.78, 9.586], [10.203, 5.671, 6.886], [1.396, 6.966, 2.335]], "O": [[3.174, 6.837, 1.778], [0.635, 8.684, 1.879], [4.713, 1.029, 3.067], [8.838, 0.454, 5.634], [9.508, 3.952, 7.195], [4.825, 8.696, 3.029], [6.281, 0.675, 4.862], [10.529, 8.717, 8.62], [6.922, 6.544, 3.834], [7.674, 5.671, 5.963], [3.097, 1.135, 0.544], [5.383, 1.529, 9.726], [9.149, 7.596, 6.889], [4.267, 7.092, 9.734], [1.39, 7.029, 10.295], [5.47, 3.687, 3.572], [1.976, 10.515, 3.527], [1.15, 2.233, 1.654], [8.339, 2.826, 4.897], [8.258, 9.948, 3.221], [2.906, 9.178, 0.589], [7.396, 1.781, 2.41], [7.843, 9.521, 7.734], [5.496, 9.151, 9.397], [3.92, 1.544, 6.664], [5.777, 3.582, 0.816], [9.068, 7.304, 0.342], [3.394, 3.169, 1.972], [10.34, 8.87, 5.098], [2.466, 7.672, 8.075], [2.072, 4.904, 3.2], [6.911, 8.812, 5.224], [9.139, 7.494, 2.898], [6.546, 3.96, 8.741], [9.941, 0.531, 1.761], [1.403, 5.527, 7.249], [1.146, 1.839, 9.333], [5.81, 3.59, 6.138], [8.086, 4.496, 2.645], [1.229, 2.439, 6.687], [6.845, 6.611, 8.864], [4.395, 5.012, 8.21], [1.211, 10.423, 6.594], [6.435, 0.938, 7.496], [5.594, 6.257, 1.362], [1.187, 4.512, 9.748], [10.023, 5.94, 5.045], [7.884, 1.623, 10.27], [6.989, 8.411, 1.556], [9.619, 6.125, 8.733], [2.867, 10.085, 8.54], [3.313, 2.695, 8.802], [0.097, 2.279, 4.209], [5.255, 7.144, 6.779], [1.797, 7.475, 4.072], [9.643, 1.013, 8.001], [4.366, 5.973, 4.213], [9.697, 3.248, 0.194], [8.516, 9.721, 10.2], [2.9, 2.535, 4.505], [0.17, 5.637, 1.755], [5.69, 10.409, 1.041], [3.741, 8.939, 5.81], [0.621, 10.229, 10.412], [3.581, 4.743, 0.059], [7.836, 5.146, 0.241]]}}, "run_times": ["melt and quench on the learned potential PET-MAD-S 1.6 (with VASP's single points, to correct its pressure), 6 runs (98 to 103 atoms): 6,645 to 8,785 s each on 4 vCPUs (AMD EPYC).", "r²SCAN+rVV10 relaxation in VASP, 6 runs (98 to 103 atoms): 451 to 1,368 s each on 16 vCPUs (AMD EPYC, Intel Xeon).", "r²SCAN response to a field in VASP, 4 runs (98 to 103 atoms): 1,246 to 2,155 s each on 16 vCPUs (AMD EPYC, Intel Xeon).", "r²SCAN+rVV10 force constants in VASP, 4 runs (98 to 103 atoms): 763 to 1,267 s each on 16 vCPUs (AMD EPYC, Intel Xeon).", "r²SCAN+rVV10 elastic constants in VASP, 6 runs (98 to 103 atoms): 1,220 to 1,778 s each on 16 vCPUs (AMD EPYC, Intel Xeon).", "HSE06 levels in VASP, 4 runs (98 to 103 atoms): 228 to 371 s each on 16 vCPUs (AMD EPYC).", "r²SCAN optical spectrum in VASP, 4 runs (98 to 103 atoms): 604 to 968 s each on 16 vCPUs (AMD EPYC)."]}